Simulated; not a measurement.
{"formula": "SrRuGe3", "space_group": "P6_3/mmc", "property": "optical response and colour of a metal", "method": {"name": "r²SCAN", "program": "dft", "known_error": "In our tests on 21 metals, its reflectance near 633 nm missed the measured one by 4 percentage points in the median, but by 19 to 28 in copper, TiN and AuAl₂, and in an earlier test by 38 in VN."}, "notes": ["The spectrum is that of independent particles, without local fields or spin–orbit coupling. The free electrons' damping isn't calculated, but taken as 0.1 eV. The transitions between bands are smeared by 0.1 eV, and their lifetimes, which would smooth peaks and dips, are left out.", "A reflectance is a flat surface's at normal incidence, and the colour is that of its mirror reflection in daylight. They and ε are means over polarisations. The film is free-standing and has that mean ε, and the sunlight is AM1.5G. The sphere is far smaller than the wavelength, and a value for a range is a mean over photon energy."], "caution": "Some of these results are doubtful; see the notes after them.", "structure": {"cell": {"a": 6.159, "c": 5.903}, "sites": [["Sr", "2c", "1/3", "2/3", 0.25], ["Ru", "2a", 0, 0, 0], ["Ge", "6h", 0.8074, 0.6148, 0.25]], "relaxed_in": "r²SCAN", "starting_structure": "a calculated one from the Alexandria database"}, "values": {"unscreened_plasma_energy_of_free_electrons_eV": null, "polarisation_of_plasmon_and_onset": "none, as they are those of the mean ε", "lowest_plasmon_eV": null, "interband_onset_eV": null, "reflectance_percent": {"450 nm": 57, "550 nm": 51, "633 nm": 52, "650 nm": 50}, "permittivity_at_633_nm": {"ε1": 27, "ε2": 21}, "interband_ε2": {"0.5 eV": 9.2, "0.75 eV": 8.5, "1 eV": 14, "1.25 eV": 14, "1.5 eV": 13, "2 eV": 23, "3 eV": 24, "5 eV": 11}, "colour_CIELAB": {"L*": 77, "a*": 2, "b*": -4, "C*": 5}, "sunlight_absorbed_by_an_opaque_piece_percent": 51, "daylight_through_a_10_nm_film_percent": 17, "width_of_hyperbolic_range_eV": 0.0, "absorption_of_a_small_sphere_in_water_um2_per_um3": {"400 to 700 nm": 7.2, "700 to 1350 nm": 2.5}, "mean_interband_ε2_from_800_to_2500_nm": 12}, "ground_state": {"method": "r²SCAN", "program": "dft", "energy_above_hull_meV_per_atom": 59, "magnetic_order": "none"}, "notes_on_the_results": {"notes": ["In this method it is a semimetal, whose few free carriers depend on how the Fermi level is smeared. Their plasma energy comes out about 1.5 eV (1.5 across c and 1.4 along c), which is too rough to count as a value, and the plasmon gets none either.", "Up to 8 eV, the mean ε₂ of the transitions between bands has local peaks of 16 at 1.1 eV and 31 at 2.6 eV. It is already over 1 at 0.3 eV, the lowest energy that is looked at, so no onset is given.", "At 633 nm, depending on the polarisation, it reflects 54% across c and 46% along c, a contrast of 8 points.", "The absorption of a small sphere of it in water has no strong, clear peak between 0.5 and 5 eV, but rises to 50 μm² per μm³ by 5 eV. The sphere's plasmon needs ε₁ near −3.5 and a small ε₂.", "From 3.35 eV to 3.61 eV, ε₁ is negative for one polarisation and positive for another, and that is the widest of several such stretches. But to count as hyperbolic it has to be larger in size than ε₂ in both, and no such range is 0.05 eV wide. Within that stretch it comes nearest at 3.48 eV, where ε is −4.7 + 26i across c and 3.2 + 19i along c."]}, "run_times": {"this_property": ["r²SCAN single point with independent-particle optics (10 atoms, 392 k-points, 147 bands, k·p interpolation between the k-points): 2.3 min on 4 vCPUs (Intel Xeon)."]}}